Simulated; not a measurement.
{"formula": "Sc4Cu3Ga16", "space_group": "P4/mmm", "property": "orbital make-up of the electronic states", "method": {"name": "r²SCAN, with Löwdin's projections of the states", "program": "our DFT code", "known_error": "In our tests on 61 crystals, our DFT code and VASP agreed within 0.05 eV on a centre and 1 point on a share nine times in ten, but another choice of orbitals often changes a share by 10 to 60% of itself, and typically moves a centre by 0.1 eV, or by 0.3 for an early metal's d and 0.7 for a metal's p."}, "notes": ["Our DFT code projects the states on free atoms' orbitals, made orthogonal by Löwdin's method, and our own script averages over energy, so counts and shares are approximate.", "A shell's centre is the mean energy of the middle 80% of its filled states, over all its element's atoms, and its marks are the means around their 10% and 90% points. Its count includes its share of the bonds, so a formally empty shell has one too.", "Energies are from the Fermi level, and states are counted down to −12 eV, or −17 for Sc 3d, Ga 4s and Ga 4p. A shell may have gaps between its marks, so its centre is a mean and needn't be a level. Weight in a distant band can pull a mark far out, and the centre too.", "Densities of states are of both spins, and are converged to about 5%, except beside narrow peaks and in dips. Those at the Fermi level are averaged over about 0.1 eV, so beside a steep edge they take in its tail.", "The rest of the states lies in shells that aren't named, such as most elements' outer s, or in no orbital, as between the atoms. Most metals' empty p shells aren't projected on, so their neighbours' counts and shares take in part of that weight.", "The d shell of Sc is wide enough to take in part of the neighbours' states, so its weight in the filled states and at the Fermi level can be too high."], "values": {"filled_shells": {"Sc 3d": {"electrons_per_atom": 2.0, "centre_eV": -2.45, "lower_mark_eV": -6.6, "upper_mark_eV": -0.4}, "Cu 3d": {"electrons_per_atom": 9.6, "centre_eV": -4.34, "lower_mark_eV": -5.2, "upper_mark_eV": -3.3}, "Ga 4s": {"electrons_per_atom": 1.1, "centre_eV": -6.85, "lower_mark_eV": -10.5, "upper_mark_eV": -2.0}, "Ga 4p": {"electrons_per_atom": 2.2, "centre_eV": -4.16, "lower_mark_eV": -9.0, "upper_mark_eV": -1.1}}, "states_at_the_fermi_level_per_eV_per_atom": 0.37, "mean_states_per_eV_per_atom_in_ranges_from_the_fermi_level": {"−1.5 to 0 eV": 0.29, "−0.3 to 0 eV": 0.31, "0 to 0.3 eV": 0.4, "0 to 1.5 eV": 0.46}, "shares_at_the_fermi_level_percent": {"Ga 4p": 41, "Sc 3d": 30, "Ga 4s": 19, "Cu 3d": 4, "the rest": 5}, "states_at_the_fermi_level_per_eV_per_atom_of_its_element": {"Sc 3d": 0.64, "Cu 3d": 0.12, "Ga 4s": 0.1, "Ga 4p": 0.22}}, "structure": {"cell": {"a": 6.016, "c": 10.588}, "sites": [["Sc", "4i", 0, 0.5, 0.1886], ["Cu", "1a", 0, 0, 0], ["Cu", "2e", 0, 0.5, 0.5], ["Ga", "2g", 0, 0, 0.2298], ["Ga", "2h", 0.5, 0.5, 0.1993], ["Ga", "4j", 0.2841, 0.2841, 0], ["Ga", "8r", 0.2574, 0.2574, 0.3751]], "relaxed_in": "r²SCAN", "starting_structure": "a calculated one from the Alexandria database"}, "ground_state": {"method": "r²SCAN", "program": "our DFT code", "energy_above_hull_meV_per_atom": 47, "magnetic_order": "none"}, "notes_on_the_results": {"notes": ["Within 1.5 eV of the Fermi level the density of states, per eV and atom and averaged over about 0.1 eV, is highest (0.62) at the upper end of that range. Within 1.5 eV of the Fermi level it is lowest (0.24) at −0.75 eV."]}, "run_times": {"this_property": ["Our DFT code, r²SCAN single point with density of states (23 atoms, 144 k-points, 847-point k-mesh for the density of states): 65 s on 16 vCPUs (Intel Xeon)."]}}